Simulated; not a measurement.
{"formula": "Mg2Te2O7", "space_group": "Cm", "property": "point defect", "of": {"defect": "Cl on O's site", "site": ["O", "4b", 0.386, 0.1922, 0.6793]}, "method": {"name": "DD-RSH-CAM supercell at one k-point, with the atoms held where r²SCAN left them after a search in PBEsol, and corrected for its size", "program": "VASP 6.6.1, with our DFT code for the band gap and the permittivities, and pydefect 0.10.1 for the correction", "known_error": "Seventeen donors' levels were 0.19 eV from measured ones on average, but the six deeper than 0.1 eV were 0.4 off and the worst 1.7."}, "notes": ["VASP then ran DD-RSH-CAM on three of the defect's structures and on the perfect cell, with the atoms held. Those are the states that were stable in r²SCAN or might become so, and the hybrid hasn't tested any other charge. The valence-band top is the perfect cell's highest level, moved by r²SCAN's step from its k-point to the true top, and the gap of 6.2 eV is DD-RSH-CAM's by our DFT code. These values leave out spin–orbit coupling, which hardly changes the ground state's gap. DD-RSH-CAM's share of exact exchange falls from 100% at short range to 29% at long range, which is the inverse of the crystal's electronic permittivity, and is half way between at 0.3 Å.", "Only the nearest neighbours are listed, so longer bonds may be left out.", "In our tests on nine oxides of Zn, Cd or main-group metals, DD-RSH-CAM's gap was always wider than the measured one, by 0.7 eV on average. So this gap may be too wide, and levels may lie nearer one edge or both than is given.", "The remaining notes are on the crystal's structure and ground state.", "The gap in r²SCAN is typically 20 to 30% too narrow, by our tests."], "caution": "Some of these results are doubtful; see the notes after them.", "structure": {"cell": {"a": 6.773, "b": 8.132, "c": 5.298, "beta": 96.07}, "sites": [["Mg", "4b", 0, 0.1984, 0], ["Te", "2a", 0.2654, 0, 0.567], ["Te", "2a", 0.7218, 0, 0.371], ["O", "2a", 0.0524, 0, 0.3054], ["O", "2a", 0.0801, 0, 0.8094], ["O", "2a", 0.4293, 0, 0.2801], ["O", "4b", 0.2349, 0.3285, 0.1356], ["O", "4b", 0.386, 0.1922, 0.6793]], "relaxed_in": "r²SCAN", "starting_structure": "a calculated one from the Alexandria database"}, "values": {"host_band_gap_eV": 6.15, "stable_charges": [1, -1], "transition_levels": [{"charges": "+1/-1", "above_valence_band_eV": 3.33, "below_conduction_band_eV": 2.83}]}, "ground_state": {"method": "r²SCAN", "program": "our DFT code", "energy_above_hull_meV_per_atom": 59, "magnetic_order": "none"}, "notes_on_the_results": {"notes": ["Charges from +1 to −1 were calculated, in a supercell of 66 atoms whose images lie 9.7 Å apart. There, at one mean-value k-point, away from Γ, VASP relaxed 14 defect structures with PBEsol, and then, with r²SCAN, the best at each charge that the defect held. A relaxation stops, often at its first step in the second functional, once it is predicted to gain under 4 meV more in the first or 8 meV in the second, and that gain is counted. One that runs out of steps may have up to 50 meV left. The size correction (after Kumagai and Oba) uses a static permittivity of 6.9 to 15.8 by axis. Of three sites it is on the one that is lowest at a charge of +1, by 0.27 and 1.16 eV in PBEsol. Its other charges were started only there, and on another site its levels may differ. Of the five sites that O has, only three were calculated.", "As the Fermi level rises through the gap, the defect's charge goes from +1 to −1. (+1/−1) lies 3.33 eV above the valence-band top and 2.83 eV below the conduction-band bottom. It takes more than one electron at once (negative U), and there the charge 0 lies 0.27 eV higher.", "Counting from the valence-band top, the study from r²SCAN's energies, in HSE06's gap of 4.5 eV, has (+1/−1) at 2.38 eV. That puts (+1/−1) 2.11 eV below HSE06's conduction-band bottom.", "At a charge of +1, it has 1 Te at 2.36 Å, 1 Mg at 2.44 Å and 2 O at 2.83 Å, where O had 1 Te at 1.83 Å, 1 Mg at 2.00 Å and 2 O at 2.67 to 2.88 Å, and lies 0.3 Å off the site. At a charge of −1, it has 1 Mg at 2.46 Å, 3 Te at 2.65 to 2.97 Å and 4 O at 2.72 to 2.99 Å, where O had 1 Te at 1.83 Å, 1 Mg at 2.00 Å and 1 O at 2.88 Å, and lies 1.4 Å off the site, and one O atom has moved 0.9 Å away from the defect's site.", "At a charge of −1, DD-RSH-CAM leaves a force of 1.6 eV/Å, net of any in the perfect cell, on an atom, so that state might gain up to some tenths of an eV by relaxing."]}, "run_times": {"this_property": ["Our DFT code, r²SCAN DFPT permittivity and Born charges with their ground state (11 atoms, 75 k-points, further k-points of its own for the field's response): 13 s on 16 vCPUs (Intel Xeon).", "Our DFT code, RPA@r²SCAN dielectric matrix at one q-point with its ground state (11 atoms, 3 k-points, 1,302 empty bands, 150 eV screening cutoff): 15 s on 16 vCPUs (Intel Xeon).", "Our DFT code, DD-RSH-CAM single point (11 atoms, 42 k-points): 38 s on 16 vCPUs (Intel Xeon).", "Our DFT code, DD-RSH-CAM's screened stand-in single point with band energies (11 atoms, 42 k-points, bands at 1 k-point): 55 s on 16 vCPUs (Intel Xeon).", "Our DFT code, r²SCAN single point (11 atoms, 75 k-points): 12 s on 4 vCPUs (Intel Xeon).", "Our DFT code, HSE06 single point with band energies (11 atoms, 42 k-points, bands at 1 k-point): 25 s on 16 vCPUs (AMD EPYC).", "Our DFT code, r²SCAN single point with band energies (11 atoms, 144 k-points, bands at 4 k-points): 15 s on 4 vCPUs (Intel Xeon).", "Our DFT code, r²SCAN DFPT Γ-point phonons, permittivity and Born charges with their ground state (11 atoms, 75 k-points, further k-points of its own for the field's response): 18 s on 16 vCPUs (AMD EPYC).", "pydefect, finite-size charge corrections, 15 runs: 2 to 3 s each on 4 vCPUs, summing to 31 s.", "Its runs, timed or not, include those on the perfect crystal, and the semilocal search for the defect's structures."]}}